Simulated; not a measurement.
{"formula": "MgZnSe2", "space_group": "P-4m2", "property": "point defect", "of": {"defect": "interstitial Se"}, "method": {"name": "r²SCAN+rVV10 supercell at one k-point, searched from several starting structures in PBEsol, corrected for its size, and set against HSE06's band edges, with the energies of the states that are stable or nearly so from a larger supercell of 96 atoms", "program": "VASP 6.6.1, with our DFT code for the band edges and the permittivity, and pydefect 0.10.1 for the correction", "known_error": "This sort of defect wasn't checked systematically, but donors' levels deeper than 0.1 eV were 0.4 eV from measured ones on average, and anion vacancies' 0.6 eV; formation energies were 0.5 eV off for Schottky and Frenkel pairs, nearly all in halides, and a like calculation of neutral oxygen vacancies was 0.8 eV off; those tests had no larger supercell."}, "notes": ["Charges from +4 to −2 were calculated, in a supercell of 48 atoms whose images lie 10.8 Å apart. There, at one mean-value k-point, away from Γ, VASP relaxed 36 defect structures with PBEsol, and then, with r²SCAN+rVV10, the best at each charge that the defect held. A relaxation stops, often at its first step in the second functional, once it is predicted to gain under 4 meV more in the first or 8 meV in the second, and that gain is counted. One that runs out of steps may have up to 50 meV left. The size correction (after Kumagai and Oba) uses a static permittivity of 7.8 to 8.1 by axis.", "The remaining notes are on the crystal's structure and ground state.", "The gap in r²SCAN+rVV10 is typically 20 to 30% too narrow, by our tests."], "caution": "Some of these results are doubtful; see the notes after them.", "structure": {"cell": {"a": 4.08, "c": 5.817}, "sites": [["Mg", "1a", 0, 0, 0], ["Zn", "1c", 0.5, 0.5, 0.5], ["Se", "2g", 0, 0.5, 0.2629]], "relaxed_in": "r²SCAN+rVV10", "starting_structure": "an ordered model of a disordered alloy, made by putting other elements into a structure from the Materials Project or the Crystallography Open Database and relaxing it with the learned potential PET-OMat"}, "values": {"host_band_gap_eV": 2.94, "stable_charges": [2, 1, 0, -2], "further_charges_may_be_stable": true, "transition_levels": [{"charges": "+2/+1", "above_valence_band_eV": 0.04, "below_conduction_band_eV": 2.9}, {"charges": "+1/0", "above_valence_band_eV": 0.3, "below_conduction_band_eV": 2.64}, {"charges": "0/-2", "above_valence_band_eV": 2.82, "below_conduction_band_eV": 0.12}], "formation_energy_with_fermi_level_at_valence_band_top_eV": {"+4": 2.13, "+3": 1.54, "+2": 1.25, "+1": 1.28, "0": 1.58, "-1": 4.44, "-2": 7.22}, "formation_energy_with_fermi_level_in_mid_gap_eV": 1.58, "growth_for_these_energies": {"favours_the_defect": "most", "chemical_potentials_from_elements_at_0_K_eV": {"Se": -0.07}, "in_equilibrium_with": ["the phases into which the crystal would decompose, in its place", "solid ZnSe from the Materials Project", "solid MgSe₂ from the Materials Project"]}, "opposite_growth": {"chemical_potentials_from_elements_at_0_K_eV": {"Se": -1.66}, "in_equilibrium_with": ["the phases into which the crystal would decompose, in its place", "elemental Zn", "solid MgSe from the Materials Project"], "adds_to_formation_energy_eV": 1.59}, "unpaired_electrons": {"+2": 0, "+1": 1, "0": 0, "-2": 0}, "capture_of_a_carrier": {"charge_before": 1, "captures": "electron", "zero_phonon_line_eV": 2.64, "relaxation_energy_eV": 0.26, "mean_phonon_energy_meV": 28, "huang_rhys_factor": 9.4, "classical_barrier_to_nonradiative_capture_eV": 5.42, "emission_peak_if_radiative_eV": 2.38, "emission_width_at_300_K_eV": 0.29}}, "ground_state": {"method": "r²SCAN+rVV10", "program": "our DFT code", "energy_above_hull_meV_per_atom": 30, "magnetic_order": "none"}, "notes_on_the_results": {"notes": ["Aligned by the mean electrostatic potential, HSE06's valence-band top lies 0.34 eV below r²SCAN+rVV10's, and its conduction-band bottom 0.18 eV above r²SCAN+rVV10's, whose gap is 2.42 eV with the supercell's settings. Unless it is said below, a deep level stays put while those edges move, so its depth changes by that edge's shift.", "With r²SCAN+rVV10, VASP also relaxed the states that are stable or nearly so in a larger supercell, of 96 atoms whose images lie 14.2 Å apart, and corrected them likewise. That changed their energies by +0.04 eV at +3, +0.10 eV at +2, +0.15 eV at +1, +0.16 eV at 0, +0.22 eV at −1 and +0.23 eV at −2. The results include those changes, while the structures, the relaxation that follows a capture and any other state's energy are the first cell's. Counting from the valence-band top, the first cell alone gave (+1/0) at 0.30 eV; (0/−2) at 2.78 eV. A still larger cell might move the formation energy by up to as much again, either way.", "The level (0/−2) takes more than one electron at once, but there the charge −1 lies 0.04 eV higher, so near that a negative U isn't shown.", "At a charge of −2, it has 1 Zn at 2.39 Å and 4 Mg at 2.59 to 2.67 Å, and 2 Se atoms have moved 0.7 Å away from it. At a charge of 0, it has 1 Zn at 2.40 Å, 1 Se at 2.40 Å and 2 Mg at 2.66 to 2.70 Å, and one Se atom has moved 1.2 Å away from it. At a charge of +1, with one unpaired electron and 47% of the atoms' spin on two Se, it has 1 Se at 2.34 Å, 1 Zn at 2.49 Å and 2 Mg at 2.71 to 2.75 Å, and one Se atom has moved 1.2 Å away from it. At a charge of +2, it has 3 Se at 2.45 to 2.86 Å and 1 Mg at 2.75 Å, and one Mg atom has moved 1.9 Å away from it.", "These energies put the crystal 30 meV per atom above its competing phases of other formulas, which is within the functional's error, so it is taken as level with them, which narrows the chemical potentials' range or fixes them. From its element at 0 K, whatever else that would form, it costs 0.07 eV less.", "At a charge of +1 the defect can capture an electron from the conduction-band bottom, which frees 2.64 eV. The atoms then move, by 2.0 amu^½ Å in mass-weighted distance, and give 0.26 eV to phonons, so the emission peaks at 2.38 eV. Of that relaxation, 0.11 eV is the correction for the cell's size, mostly for the ions' polarisation beyond it. The motion and its forces are only those within the cell. By the forces that set off that motion, the phonons' mean energy is 28 meV, and so the Huang–Rhys factor is 9.4. That makes the band 0.20 eV wide at half its height in the cold, and 0.29 eV at 300 K. The two states' parabolas cross 5.4 eV up, which is the classical barrier to capture without light. Any error in HSE06's gap passes into these energies. Stiff modes rule the phonons' mean energy, so the Huang–Rhys factor is a lower bound. In our tests in GaN, this method's emission peaks were 0.15 to 0.9 eV too low.", "That near the valence-band top, and at so high a charge, (+2/+1) may not lie in the gap at all, given the error of the correction for the cell's size. That near the conduction-band bottom, and at so high a charge, (0/−2) may not lie in the gap at all, given the error of the correction for the cell's size. Not every starting structure settled in the search for a distortion that traps a hole at a charge of −2, so a lower state at a charge of −1 may have been missed.", "These further numbers aren't settled. At a charge of −1 the search for a trapped hole found one that is bound by 2.91 eV, but without the hole that structure relaxes in PBEsol to 0.44 eV below the counted one at −2.", "At a charge of +4 and +3, where it isn't stable, the last carriers may be the band's own, which only so small a cell holds near the defect. The size correction reaches 3.7 eV in the first supercell, so the energy at a charge of +4 and +3 is less sure. The level (+2/+1) lies inside r²SCAN's own valence band, and would leave the gap if it moved with that edge to HSE06's. The level (+1/0) lies inside r²SCAN's own valence band, and would leave the gap if it moved with that edge to HSE06's. The level (0/−2) lies inside r²SCAN's own conduction band, and would leave the gap if it moved with that edge to HSE06's. Each charge's spin was chosen in PBEsol, at a k-point that splits degenerate levels, so a higher one may be the true one. Only its likeliest places were calculated, so a lower one may have been missed. Only the nearest neighbours are listed, so longer bonds may be left out. HSE06 often makes so wide a gap too narrow, by a few tenths of an eV or, in the widest, by over 2 eV, so levels may lie further from one edge or both than is given, and one just inside the true gap may be missed. The edges' error also passes into the formation energies of charged states, and of those with a shallow or localised carrier.", "The remaining notes are on the crystal's structure and ground state.", "Another structure of this formula, one from Alexandria in space group Pna2_1, lies 6 meV per atom below the crystal."]}, "run_times": {"this_property": ["Our DFT code, r²SCAN single point, 2 runs (4 atoms): 5 s (96 k-points) and 6 s (392 k-points) on 4 vCPUs (AMD EPYC).", "Our DFT code, r²SCAN single point with band energies, 3 runs (4 atoms): from 4 s (96 k-points, bands at 3 k-points) to 8 s (96 k-points, bands at 78 k-points) on 4 vCPUs (AMD EPYC), summing to 17 s.", "Our DFT code, HSE06 single point with band energies (4 atoms, 108 k-points, bands at 1 k-point): 15 s on 16 vCPUs (AMD EPYC).", "Our DFT code, r²SCAN DFPT Γ-point phonons, permittivity and Born charges with their ground state (4 atoms, 150 k-points, further k-points of its own for the field's response): 31 s on 4 vCPUs (AMD EPYC).", "pydefect, finite-size charge corrections, 49 runs: 2 to 5 s each on 4 vCPUs, summing to 1.8 min.", "Its runs, timed or not, include those on the perfect crystal, and any on an element, but not those behind its hull of competing phases."]}}